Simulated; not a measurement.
{"series": "P in the voids of amorphous diborides", "what_changes": "the metal", "about": "These values are gathered from the members' own records, and the series may have further members that aren't given here. A pair of members is compared in the methods that have both. The methods disagree on it if two put it in opposite orders, each by more than any stated margin, and it's otherwise too close to tell if one is within that margin. Signs are counted likewise. A percentage is null where the mean size is within the margin. Agreement between methods doesn't show that they're right.", "quantities": [{"quantity": "the mean solution energy of an extra atom that was put into a void, against its element, in eV", "methods_and_checks": ["Plane-wave PAW DFT, on paths that a learned potential proposed, in cells of 100 to 120 atoms that learned potentials quenched. The other methods are single points on them, and PBEsol's and RPBE's are scaled to their own volumes. This missed its check. It rests on three loose measurements of Cu's activation energy, with a mark of 25% on average. The last probably includes the energy of solution, and our mean top over the element is 58% under it. We found no value that we could use for amorphous Ta–N, Ta–Si–N, Ti–Si–N, W–N or a carbide. In 32 scored cases in metallic glasses the same barrier was on average 53% off, and too low in all. So these single hops' barriers and rates shouldn't be taken for those of long-range diffusion. No solution energy was checked. Sites differ, so in nitrides and carbides a case's mean solution energy has a standard error of about 0.24 eV (34% of its typical size), and its mean barrier one of 0.23 eV (18%). In other hosts those are 0.16 eV (26%) and 0.18 eV (16%)."], "members": [{"member": "amorphous TiB₂"}, {"member": "amorphous ZrB₂", "note": "Its record has doubts on 1 of 6 places.", "r²SCAN": 0.03, "PBEsol": -0.3, "RPBE": 0.08}, {"member": "amorphous TaB₂", "note": "In 4 of 6 places it took a host atom's site.", "PBEsol": 0.5, "RPBE": 0.92}]}, {"quantity": "the mean barrier of the lowest single hop that was found from where it came to rest, in eV", "methods_and_checks": ["Plane-wave PAW DFT, on paths that a learned potential proposed, in cells of 100 to 120 atoms that learned potentials quenched. The other methods are single points on them, and PBEsol's and RPBE's are scaled to their own volumes. This missed its check. It rests on three loose measurements of Cu's activation energy, with a mark of 25% on average. The last probably includes the energy of solution, and our mean top over the element is 58% under it. We found no value that we could use for amorphous Ta–N, Ta–Si–N, Ti–Si–N, W–N or a carbide. In 32 scored cases in metallic glasses the same barrier was on average 53% off, and too low in all. So these single hops' barriers and rates shouldn't be taken for those of long-range diffusion. No solution energy was checked. Sites differ, so in nitrides and carbides a case's mean solution energy has a standard error of about 0.24 eV (34% of its typical size), and its mean barrier one of 0.23 eV (18%). In other hosts those are 0.16 eV (26%) and 0.18 eV (16%)."], "members": [{"member": "amorphous TiB₂", "note": "In 2 of 6 places it took a host atom's site. Its record has doubts on 3 of 6 places.", "r²SCAN": 1.68, "PBEsol": 1.7, "RPBE": 1.57}, {"member": "amorphous ZrB₂", "note": "Its record has doubts on 1 of 6 places.", "r²SCAN": 1.24, "PBEsol": 1.24, "RPBE": 1.2}, {"member": "amorphous TaB₂", "note": "In 4 of 6 places it took a host atom's site.", "r²SCAN": 1.87, "PBEsol": 2.04, "RPBE": 1.81}], "agreement": {"margin": 0.05, "all methods": {"on_each_member's_sign": {"agree": 3, "disagree": 0}, "on_each_pair's_order": {"agree": 3, "disagree": 0}}, "PBEsol against r²SCAN": {"on_each_member's_sign": {"agree": 3, "disagree": 0}, "on_each_pair's_order": {"agree": 3, "disagree": 0}, "mean_difference": 0.0633, "mean_absolute_difference_as_percent_of_the_mean_size": 4.0, "mean_absolute_difference_in_changes_between_members_as_percent_of_their_mean_size": 27.0}, "RPBE against r²SCAN": {"on_each_member's_sign": {"agree": 3, "disagree": 0}, "on_each_pair's_order": {"agree": 3, "disagree": 0}, "mean_difference": -0.07, "mean_absolute_difference_as_percent_of_the_mean_size": 4.4, "mean_absolute_difference_in_changes_between_members_as_percent_of_their_mean_size": 11.1}}}, {"quantity": "the mean energy at that hop's top, against the guest's element, in eV", "methods_and_checks": ["Plane-wave PAW DFT, on paths that a learned potential proposed, in cells of 100 to 120 atoms that learned potentials quenched. The other methods are single points on them, and PBEsol's and RPBE's are scaled to their own volumes. This missed its check. It rests on three loose measurements of Cu's activation energy, with a mark of 25% on average. The last probably includes the energy of solution, and our mean top over the element is 58% under it. We found no value that we could use for amorphous Ta–N, Ta–Si–N, Ti–Si–N, W–N or a carbide. In 32 scored cases in metallic glasses the same barrier was on average 53% off, and too low in all. So these single hops' barriers and rates shouldn't be taken for those of long-range diffusion. No solution energy was checked. Sites differ, so in nitrides and carbides a case's mean solution energy has a standard error of about 0.24 eV (34% of its typical size), and its mean barrier one of 0.23 eV (18%). In other hosts those are 0.16 eV (26%) and 0.18 eV (16%)."], "members": [{"member": "amorphous TiB₂"}, {"member": "amorphous ZrB₂", "note": "Its record has doubts on 1 of 6 places.", "r²SCAN": 1.28, "PBEsol": 0.95, "RPBE": 1.29}, {"member": "amorphous TaB₂", "note": "In 4 of 6 places it took a host atom's site.", "r²SCAN": 2.9, "PBEsol": 2.53, "RPBE": 2.73}]}]}